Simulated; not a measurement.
{"formula": "Sb2Se", "space_group": "P-3m1", "property": "surface energy and work function", "of": {"face": "(0 0 0 1)", "termination": "Sb, with Sb at 1.57 Å and Se at 4.13 Å beneath it as cut"}, "method": {"name": "r²SCAN+rVV10 on a slab", "program": "dft", "known_error": "In our r²SCAN tests, work functions were 0.2 eV too low on average and up to 0.7 (37 faces of 16 crystals), and five elements' mean surface energies within 21% of measurement; compounds' are untested."}, "notes": ["The surface stress is rough: in our test on one face of a metal, it went from 0.8 to 1.9 N/m with the mesh and the thickness.", "Layers, chains or molecules can stay where the learned potential left them, with forces under the limit, so the outer atoms' moves are unsure.", "The cut breaks no bond between nearest neighbours.", "The slab is bare and stoichiometric. A learned potential (PET-OMat) chose its cut and starting positions, from which r²SCAN+rVV10 relaxed it. A reconstruction may have been missed, and no other thickness was tried.", "The values leave out spin–orbit coupling."], "caution": "The crystal's structure or ground state is in some doubt; see the notes after the results.", "values": {"surface_energy_J_per_m2": 0.24, "cleavage_energy_meV_per_A2": 30.4, "work_function_eV": 4.57, "tensile_surface_stress_averaged_over_directions_N_per_m": 1.1, "outer_atoms_move_out_from_slab_middle_A": {"Sb": 0.06}}, "structure": {"cell": {"a": 4.173, "c": 17.314}, "sites": [["Sb", "2c", 0, 0, 0.3368], ["Sb", "2d", "1/3", "2/3", 0.1031], ["Sb", "2d", "1/3", "2/3", 0.4276], ["Se", "1a", 0, 0, 0], ["Se", "2d", "1/3", "2/3", 0.8112]], "relaxed_in": "r²SCAN+rVV10", "starting_structure": "a calculated one, made by putting other elements into a structure from the Materials Project or the Crystallography Open Database and relaxing it with the learned potential PET-OMat", "slab": {"atoms": 9, "thickness_A": 17.3, "surface_cell": {"a": 4.17, "b": 4.17, "gamma": 120.0}}}, "ground_state": {"method": "r²SCAN+rVV10", "program": "dft", "energy_above_hull_meV_per_atom": 20, "magnetic_order": "none"}, "notes_on_the_results": {"notes": ["The slab has a gap of 0.13 eV, at whose middle the Fermi level is taken.", "Another cut of this face gives 0.21 J/m², as the mean of its two sides.", "The remaining notes are on the crystal's structure and ground state.", "The ground state's bands, in r²SCAN+rVV10, touch or overlap only slightly, and that functional can close a real gap."]}, "run_times": {"this_property": ["The learned potential PET-OMat, first guess at the structure, which DFT may not use (9 atoms): 14 s on 4 vCPUs (AMD EPYC).", "The learned potential PET-OMat, screening and relaxations of candidate slabs (at most 112 atoms, 14 faces): 6.0 min on 16 vCPUs (AMD EPYC).", "r²SCAN+rVV10 relaxation in a fixed cell, 2 runs (9 atoms, 81 k-points, cell with vacuum): 13 s (6 steps) and 15 s (4 steps) on 4 vCPUs (AMD EPYC 9R45).", "r²SCAN+rVV10 single point, 3 runs (9 atoms): from 13 s (169 k-points, cell with vacuum) to 20 s (676 k-points) on 4 vCPUs (Intel Xeon 6975P-C), summing to 48 s.", "r²SCAN+rVV10 single point with band energies (9 atoms, 169 k-points, bands at 16 k-points, cell with vacuum): 10 s on 16 vCPUs (AMD EPYC).", "r²SCAN+rVV10 single point with band energies (9 atoms, 169 k-points, bands at 16 k-points, cell with vacuum): 10 s on 16 vCPUs (Intel Xeon).", "Together these used 1.8 vCPU-hours.", "These runs were for 2 cuts of its faces together."]}}